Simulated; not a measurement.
{"formula": "Sr3Si2B6O16", "space_group": "P-1", "property": "band gap", "method": {"name": "HSE06, without phonons or spin–orbit coupling, but for the values that name the coupling", "program": "dft"}, "notes": ["HSE06's band edges were sought on its k-mesh, at points where the ground state's bands lie at or near their edges, and where its own levels pointed to a narrower gap. So a place that symmetry doesn't fix is usually taken from those bands, and is only rough.", "Coordinates of k are in the reciprocal axes of the conventional cell."], "structure": {"cell": {"a": 4.943, "b": 7.312, "c": 8.329, "alpha": 76.55, "beta": 77.62, "gamma": 89.26}, "sites": [["Sr", "1a", 0, 0, 0], ["Sr", "2i", 0.0981, 0.5931, 0.7495], ["Si", "2i", 0.2894, 0.1855, 0.5538], ["B", "2i", 0.2775, 0.7434, 0.3068], ["B", "2i", 0.4667, 0.0867, 0.246], ["B", "2i", 0.4659, 0.3121, 0.9624], ["O", "2i", 0.0243, 0.3008, 0.6222], ["O", "2i", 0.1903, 0.3229, 0.9865], ["O", "2i", 0.2757, 0.1775, 0.363], ["O", "2i", 0.2866, 0.9794, 0.6822], ["O", "2i", 0.3332, 0.9352, 0.2039], ["O", "2i", 0.3628, 0.6109, 0.1963], ["O", "2i", 0.403, 0.7723, 0.909], ["O", "2i", 0.4226, 0.7069, 0.4483]], "relaxed_in": "r²SCAN", "starting_structure": "a guess, made by putting other elements into another crystal's structure, and relaxing or resizing it with learned potentials"}, "values": {"band_gap_eV": 7.67, "gap_type": "indirect", "valence_top_at": "near k = (−0.4, 0.06, 0.2)", "conduction_bottom_at": "Γ", "least_direct_gap_eV": 7.81, "least_direct_gap_at": "Γ", "band_gap_with_spin_orbit_eV": 7.67}, "ground_state": {"method": "r²SCAN", "program": "dft", "energy_above_hull_meV_per_atom": 0, "band_gap_eV": 6.52, "magnetic_order": "none"}, "notes_on_the_results": {"notes": ["Spin–orbit coupling doesn't change the gap in r²SCAN on this structure, and so is taken not to change HSE06's."], "on_the_method": {"known_error": "In our tests on 19 crystals other than halides to which it gave over 6 eV, HSE06 missed the measured gap, mostly an edge of absorption, by 0.65 eV on average, and was usually too narrow."}}, "run_times": {"this_property": ["HSE06 single point with band energies (27 atoms, 24 k-points, bands at 7 k-points): 30 s on 16 vCPUs (AMD EPYC).", "r²SCAN+SOC single point with band energies (27 atoms, 40 k-points, with a search for the band edges over many further k-points): 25 s on 16 vCPUs (AMD EPYC).", "Together these used 15 vCPU-minutes.", "Of these, the runs added for a study of the band edges with spin–orbit coupling (methods run: r²SCAN+SOC) used 6.7 vCPU-minutes.", "A calculation may also rest on runs that weren't added for it."]}}